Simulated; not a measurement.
{"material": "Cu(001) on NiSi(210) (MnP structure)", "family": "metal films on silicides and a germanide", "design": {"metal": "Cu(001)", "substrate": "NiSi(210)"}, "interface": "Cu(001) on NiSi(210) (MnP structure)", "metal_structure": "fcc", "model": "A clean film on a clean face, at 0 K. It is strained to a common cell with at least six of its atoms to a layer, and never to a smaller one or a multiple of that, even where the two lattices match, so it usually meets the face at many different sites. The work of adhesion is the work to part them, or twice the metal's surface energy if that is less. The contact angle follows from it by the Young–Dupré equation.", "method": "r²SCAN+rVV10 with PAW at 450 eV, in the DFT code. The learned potential PET-MAD searched for the face's reconstruction and the film's placing, and DFT relaxed the lowest that it found, with the ceramic's lower half held and the film's outer layers rigid. There is no dipole correction. Each material's crystal and surface energy, and an insulator's band edges, were calculated once beforehand, and aren't among this design's timed runs.", "check_against_measurements": {"summary": "No measurement of wetting was found for these crystals, so the values are unchecked. On insulating oxides and halides, the same method's changes were 0.73 J/m² off, against 0.84 for predicting none.", "properties": {}}, "work_of_adhesion_J_per_m2": 3.07, "work_to_part_J_per_m2": 3.07, "work_to_part_before_sides_relax_J_per_m2": 3.46, "work_to_part_by_PET_MAD_J_per_m2": 2.54, "given_back_as_sides_relax_J_per_m2": {"film": 0.25, "ceramic": 0.13}, "contact_angle_degrees": 59, "metal_surface_energy_J_per_m2": 2.02, "ceramic_surface_energy_mean_of_both_faces_J_per_m2": 2.23, "first_layer_above_highest_ceramic_atom_angstrom": 1.52, "first_layer_to_nearest_ceramic_atom": {"Cu–Si": {"least_angstrom": 2.24, "mean_angstrom": 2.39, "film_atoms": 15, "film_atoms_near_the_least": 14, "near_means_within_angstrom": 0.35}, "Cu–Ni": {"least_angstrom": 2.29, "mean_angstrom": 2.56, "film_atoms": 15, "film_atoms_near_the_least": 11, "near_means_within_angstrom": 0.35}}, "in_the_top_angstrom_of_a_cell_of_the_bare_face": "2 Si and 2 Ni", "area_angstrom2": 93.3, "film_principal_strains": [-0.005, -0.0145], "angle_as_laid_between_film_shortest_in_plane_bond_and_face_shortest_repeat_degrees": 26.8, "k_mesh": [5, 2, 1], "crystals": ["NiSi is indexed in Pnma, with a = 5.106 Å, b = 3.337 Å, c = 5.549 Å, as DFT relaxed it. It started from the Crystallography Open Database's entry 2300558, which PET-MAD relaxed first."], "structure_relaxed_by_PET_MAD": {"cell_angstrom": [[0.0, 5.549, 0.0], [-16.806, 0.0, 0.0], [0.0, 0.0, 27.54]], "elements": ["Si", "Si", "Si", "Si", "Ni", "Ni", "Ni", "Ni", "Ni", "Ni", "Ni", "Ni", "Si", "Si", "Si", "Si", "Si", "Si", "Si", "Si", "Ni", "Ni", "Ni", "Ni", "Ni", "Ni", "Ni", "Ni", "Si", "Si", "Si", "Si", "Si", "Si", "Si", "Si", "Ni", "Ni", "Ni", "Ni", "Ni", "Ni", "Ni", "Ni", "Si", "Si", "Si", "Si", "Si", "Si", "Si", "Si", "Ni", "Ni", "Ni", "Ni", "Ni", "Ni", "Ni", "Ni", "Si", "Si", "Si", "Si", "Si", "Si", "Si", "Si", "Ni", "Ni", "Ni", "Ni", "Ni", "Ni", "Ni", "Ni", "Si", "Si", "Si", "Si", "Cu", "Cu", "Cu", "Cu", "Cu", "Cu", "Cu", "Cu", "Cu", "Cu", "Cu", "Cu", "Cu", "Cu", "Cu", "Cu", "Cu", "Cu", "Cu", "Cu", "Cu", "Cu", "Cu", "Cu", "Cu", "Cu", "Cu", "Cu", "Cu", "Cu", "Cu", "Cu", "Cu", "Cu", "Cu", "Cu", "Cu", "Cu", "Cu", "Cu", "Cu", "Cu", "Cu", "Cu", "Cu", "Cu", "Cu", "Cu", "Cu", "Cu", "Cu", "Cu", "Cu", "Cu", "Cu", "Cu", "Cu", "Cu", "Cu", "Cu"], "positions_angstrom": [[-2.655, 2.029, 5.5], [-11.058, 2.029, 5.5], [-6.857, 0.744, 5.5], [-15.26, 0.744, 5.5], [-4.656, 1.026, 5.808], [-13.059, 1.026, 5.808], [-0.455, 1.747, 5.809], [-8.858, 1.747, 5.809], [-5.926, 4.63, 6.818], [-14.329, 4.63, 6.818], [-1.725, 3.692, 6.818], [-10.128, 3.692, 6.818], [-7.805, 3.372, 6.86], [-16.208, 3.372, 6.86], [-3.604, 4.95, 6.86], [-12.006, 4.95, 6.86], [-5.48, 2.402, 7.312], [-13.883, 2.402, 7.312], [-1.278, 0.37, 7.312], [-9.682, 0.37, 7.312], [-7.364, 1.062, 7.772], [-15.767, 1.062, 7.772], [-3.162, 1.711, 7.771], [-11.566, 1.711, 7.771], [-0.192, 4.503, 8.78], [-8.595, 4.503, 8.78], [-4.393, 3.82, 8.78], [-12.796, 3.82, 8.78], [-2.095, 3.237, 9.03], [-10.498, 3.237, 9.03], [-6.296, 5.085, 9.03], [-14.699, 5.085, 9.03], [-8.058, 2.309, 9.457], [-16.462, 2.309, 9.457], [-3.857, 0.465, 9.457], [-12.26, 0.465, 9.457], [-1.559, 1.045, 9.715], [-9.962, 1.045, 9.715], [-5.76, 1.729, 9.715], [-14.164, 1.729, 9.715], [-2.828, 4.508, 10.819], [-11.232, 4.493, 10.827], [-7.038, 3.833, 10.816], [-15.428, 3.807, 10.82], [-4.731, 3.236, 11.058], [-13.108, 3.182, 11.056], [-0.511, 5.104, 11.053], [-8.918, 5.129, 11.053], [-2.278, 2.315, 11.5], [-10.676, 2.309, 11.507], [-6.489, 0.486, 11.473], [-14.874, 0.46, 11.512], [-4.182, 1.064, 11.754], [-12.554, 1.002, 11.733], [-0.002, 1.703, 11.758], [-8.401, 1.752, 11.751], [-5.447, 4.527, 12.805], [-13.83, 4.44, 12.784], [-1.198, 3.83, 12.795], [-9.577, 3.84, 12.777], [-7.328, 3.245, 13.138], [-15.692, 3.115, 13.11], [-3.098, 5.143, 13.115], [-11.513, 5.121, 13.179], [-4.954, 2.299, 13.593], [-13.345, 2.084, 13.596], [-0.747, 0.491, 13.707], [-9.144, 0.539, 13.631], [-6.867, 1.096, 13.673], [-15.271, 0.956, 13.783], [-2.632, 1.77, 13.754], [-10.978, 1.788, 13.771], [-7.943, 4.652, 14.795], [-16.341, 4.444, 14.757], [-3.919, 3.874, 14.744], [-12.32, 3.635, 14.722], [-1.521, 3.269, 15.001], [-10.069, 3.685, 14.995], [-5.584, 5.452, 14.977], [-13.974, 5.103, 14.982], [-7.343, 6.579, 16.41], [-6.31, 4.2, 16.7], [-5.086, 7.641, 16.234], [-9.622, 5.627, 16.474], [-8.556, 8.76, 16.68], [-13.222, 7.0, 16.179], [-11.952, 4.82, 16.667], [-10.932, 7.733, 16.529], [-15.449, 5.783, 16.623], [-14.258, 9.102, 16.646], [-18.602, 6.737, 16.297], [-17.628, 4.578, 16.796], [-16.427, 7.989, 16.419], [-20.761, 5.508, 16.644], [-19.776, 8.849, 16.815], [-6.9, 8.238, 18.434], [-5.751, 6.113, 18.37], [-4.675, 3.869, 18.469], [-9.153, 7.205, 18.403], [-7.998, 5.017, 18.399], [-12.54, 8.422, 18.36], [-11.38, 6.231, 18.462], [-10.285, 3.946, 18.397], [-14.765, 7.343, 18.383], [-13.64, 5.158, 18.438], [-18.097, 8.358, 18.479], [-17.007, 6.242, 18.434], [-15.877, 3.991, 18.453], [-20.359, 7.207, 18.432], [-19.23, 5.071, 18.505], [-7.468, 6.718, 20.259], [-6.348, 4.498, 20.259], [-5.227, 7.828, 20.259], [-9.709, 5.608, 20.259], [-8.588, 8.937, 20.259], [-13.07, 6.718, 20.259], [-11.95, 4.498, 20.259], [-10.829, 7.828, 20.259], [-15.311, 5.608, 20.259], [-14.19, 8.937, 20.259], [-18.672, 6.718, 20.259], [-17.552, 4.498, 20.259], [-16.431, 7.828, 20.259], [-20.913, 5.608, 20.259], [-19.792, 8.937, 20.259], [-6.908, 8.383, 22.04], [-5.788, 6.163, 22.04], [-4.667, 3.944, 22.04], [-9.149, 7.273, 22.04], [-8.028, 5.053, 22.04], [-12.51, 8.383, 22.04], [-11.39, 6.163, 22.04], [-10.269, 3.944, 22.04], [-14.751, 7.273, 22.04], [-13.63, 5.053, 22.04], [-18.112, 8.383, 22.04], [-16.992, 6.163, 22.04], [-15.871, 3.944, 22.04], [-20.353, 7.273, 22.04], [-19.232, 5.053, 22.04]]}, "structure_relaxed_by_DFT": {"cell_angstrom": [[0.0, 5.549, 0.0], [-16.806, 0.0, 0.0], [0.0, 0.0, 27.54]], "elements": ["Si", "Si", "Si", "Si", "Ni", "Ni", "Ni", "Ni", "Ni", "Ni", "Ni", "Ni", "Si", "Si", "Si", "Si", "Si", "Si", "Si", "Si", "Ni", "Ni", "Ni", "Ni", "Ni", "Ni", "Ni", "Ni", "Si", "Si", "Si", "Si", "Si", "Si", "Si", "Si", "Ni", "Ni", "Ni", "Ni", "Ni", "Ni", "Ni", "Ni", "Si", "Si", "Si", "Si", "Si", "Si", "Si", "Si", "Ni", "Ni", "Ni", "Ni", "Ni", "Ni", "Ni", "Ni", "Si", "Si", "Si", "Si", "Si", "Si", "Si", "Si", "Ni", "Ni", "Ni", "Ni", "Ni", "Ni", "Ni", "Ni", "Si", "Si", "Si", "Si", "Cu", "Cu", "Cu", "Cu", "Cu", "Cu", "Cu", "Cu", "Cu", "Cu", "Cu", "Cu", "Cu", "Cu", "Cu", "Cu", "Cu", "Cu", "Cu", "Cu", "Cu", "Cu", "Cu", "Cu", "Cu", "Cu", "Cu", "Cu", "Cu", "Cu", "Cu", "Cu", "Cu", "Cu", "Cu", "Cu", "Cu", "Cu", "Cu", "Cu", "Cu", "Cu", "Cu", "Cu", "Cu", "Cu", "Cu", "Cu", "Cu", "Cu", "Cu", "Cu", "Cu", "Cu", "Cu", "Cu", "Cu", "Cu", "Cu", "Cu"], "positions_angstrom": [[-2.655, 2.029, 5.5], [-11.058, 2.029, 5.5], [-6.857, 0.744, 5.5], [-15.26, 0.744, 5.5], [-4.656, 1.026, 5.808], [-13.059, 1.026, 5.808], [-0.455, 1.747, 5.809], [-8.858, 1.747, 5.809], [-5.926, 4.63, 6.818], [-14.329, 4.63, 6.818], [-1.725, 3.692, 6.818], [-10.128, 3.692, 6.818], [-7.805, 3.372, 6.86], [-16.208, 3.372, 6.86], [-3.604, 4.95, 6.86], [-12.006, 4.95, 6.86], [-5.48, 2.402, 7.312], [-13.883, 2.402, 7.312], [-1.278, 0.37, 7.312], [-9.682, 0.37, 7.312], [-7.364, 1.062, 7.772], [-15.767, 1.062, 7.772], [-3.162, 1.711, 7.771], [-11.566, 1.711, 7.771], [-0.192, 4.503, 8.78], [-8.595, 4.503, 8.78], [-4.393, 3.82, 8.78], [-12.796, 3.82, 8.78], [-2.095, 3.237, 9.03], [-10.498, 3.237, 9.03], [-6.296, 5.085, 9.03], [-14.699, 5.085, 9.03], [-8.058, 2.309, 9.457], [-16.462, 2.309, 9.457], [-3.857, 0.465, 9.457], [-12.26, 0.465, 9.457], [-1.559, 1.045, 9.715], [-9.962, 1.045, 9.715], [-5.76, 1.729, 9.715], [-14.164, 1.729, 9.715], [-2.824, 4.517, 10.81], [-11.225, 4.502, 10.818], [-7.038, 3.83, 10.813], [-15.425, 3.799, 10.813], [-4.731, 3.241, 11.044], [-13.108, 3.19, 11.049], [-0.512, 5.101, 11.044], [-8.916, 5.137, 11.044], [-2.292, 2.317, 11.491], [-10.691, 2.31, 11.503], [-6.507, 0.491, 11.464], [-14.895, 0.453, 11.502], [-4.197, 1.069, 11.739], [-12.577, 1.002, 11.724], [-0.024, 1.703, 11.746], [-8.417, 1.754, 11.74], [-5.464, 4.527, 12.78], [-13.867, 4.426, 12.778], [-1.216, 3.836, 12.784], [-9.584, 3.845, 12.76], [-7.331, 3.23, 13.121], [-15.706, 3.09, 13.09], [-3.104, 5.158, 13.08], [-11.508, 5.126, 13.137], [-4.961, 2.324, 13.575], [-13.373, 2.104, 13.59], [-0.763, 0.473, 13.712], [-9.155, 0.56, 13.664], [-6.87, 1.096, 13.651], [-15.29, 0.946, 13.754], [-2.644, 1.772, 13.729], [-11.007, 1.785, 13.751], [-7.921, 4.639, 14.747], [-16.314, 4.427, 14.717], [-3.892, 3.894, 14.697], [-12.307, 3.652, 14.662], [-1.498, 3.244, 14.975], [-10.059, 3.684, 14.965], [-5.581, 5.442, 14.937], [-13.947, 5.129, 14.966], [-7.344, 6.579, 16.357], [-6.312, 4.216, 16.662], [-5.091, 7.648, 16.169], [-9.629, 5.653, 16.391], [-8.541, 8.769, 16.633], [-13.167, 6.939, 16.255], [-11.926, 4.729, 16.649], [-10.912, 7.773, 16.5], [-15.447, 5.756, 16.58], [-14.259, 9.054, 16.563], [-18.603, 6.714, 16.227], [-17.628, 4.569, 16.737], [-16.444, 7.964, 16.392], [-20.783, 5.503, 16.603], [-19.78, 8.842, 16.756], [-6.903, 8.248, 18.379], [-5.757, 6.125, 18.311], [-4.678, 3.863, 18.408], [-9.154, 7.203, 18.337], [-8.002, 5.024, 18.34], [-12.544, 8.411, 18.319], [-11.386, 6.224, 18.387], [-10.27, 3.952, 18.347], [-14.766, 7.327, 18.33], [-13.643, 5.147, 18.356], [-18.102, 8.341, 18.407], [-17.008, 6.228, 18.372], [-15.874, 3.971, 18.384], [-20.361, 7.209, 18.373], [-19.23, 5.071, 18.431], [-7.47, 6.711, 20.181], [-6.35, 4.492, 20.181], [-5.23, 7.821, 20.181], [-9.711, 5.602, 20.181], [-8.591, 8.931, 20.181], [-13.072, 6.711, 20.181], [-11.952, 4.492, 20.181], [-10.832, 7.821, 20.181], [-15.313, 5.602, 20.181], [-14.193, 8.931, 20.181], [-18.674, 6.711, 20.181], [-17.554, 4.492, 20.181], [-16.434, 7.821, 20.181], [-20.915, 5.602, 20.181], [-19.795, 8.931, 20.181], [-6.91, 8.376, 21.961], [-5.79, 6.156, 21.961], [-4.669, 3.937, 21.961], [-9.151, 7.266, 21.961], [-8.031, 5.047, 21.961], [-12.512, 8.376, 21.961], [-11.392, 6.156, 21.961], [-10.271, 3.937, 21.961], [-14.753, 7.266, 21.961], [-13.633, 5.047, 21.961], [-18.114, 8.376, 21.961], [-16.994, 6.156, 21.961], [-15.873, 3.937, 21.961], [-20.355, 7.266, 21.961], [-19.235, 5.047, 21.961]]}, "run_times": ["search of a film's placings with PET-MAD (140 atoms): 139 s on 16 vCPUs (AMD EPYC).", "r²SCAN+rVV10 relaxation of a slab, 5 runs (60 to 140 atoms): 40 to 605 s each on 16 vCPUs (AMD EPYC, Intel Xeon)."]}